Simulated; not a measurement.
{"formula": "La5In4Ga", "space_group": "P4/mmm", "property": "plasma frequency and Fermi velocity", "method": {"name": "r²SCAN", "program": "The DFT code and BoltzTraP2 26.3.1", "known_error": "In our tests on 28 metals, its plasma frequencies missed the measured ones by 13% in the median and were mostly too high, most of all in the magnets Fe and FeSn, at 1.7 and 2.6 times the measured."}, "notes": ["BoltzTraP2 interpolated the bands from 497 irreducible k-points. The sums over the Fermi surface are at 300 K, without spin–orbit coupling. The plasma frequency is Drude's, unscreened. All electrons are taken to have one mean free path λ, which isn't calculated. Correlations that make electrons heavier are left out."], "values": {"plasma_frequency_eV": 3.05, "rms_fermi_velocity_1e5_m_per_s": 4.87, "resistivity_times_mean_free_path_1e-16_ohm_m2": 34.1, "lowest_plasma_frequency_eV": 2.77, "highest_plasma_frequency_eV": 3.18, "resistivity_times_mean_free_path_along_best_axis_1e-16_ohm_m2": 30.4, "resistivity_times_mean_free_path_along_worst_axis_1e-16_ohm_m2": 44.8}, "structure": {"cell": {"a": 3.888, "c": 19.927}, "sites": [["La", "1a", 0, 0, 0], ["La", "2g", 0, 0, 0.205], ["La", "2g", 0, 0, 0.409], ["In", "2h", 0.5, 0.5, 0.1026], ["In", "2h", 0.5, 0.5, 0.3066], ["Ga", "1d", 0.5, 0.5, 0.5]], "relaxed_in": "r²SCAN", "starting_structure": "a calculated one from the Alexandria database"}, "ground_state": {"method": "r²SCAN", "program": "dft", "energy_above_hull_meV_per_atom": 32, "magnetic_order": "none"}, "notes_on_the_results": {"notes": ["The plasma frequency is 3.18 eV in the ab plane and 2.77 along c, with a root mean square of 3.05. On their own k-mesh, these sums have 0.45 states per eV and atom at the Fermi level.", "The resistivity times λ is 30.4 × 10⁻¹⁶ Ω m² in the ab plane and 44.8 along c, with a harmonic mean of 34.1."]}, "run_times": {"this_property": ["r²SCAN single point with band energies (10 atoms, 144 k-points, bands at 44 k-points): 24 s on 4 vCPUs (AMD EPYC).", "r²SCAN single point with band energies, 6 runs (10 atoms, 144 k-points): from 11 s (bands at 84 k-points) to 26 s (bands at 320 k-points) on 16 vCPUs (AMD EPYC), summing to 2.0 min.", "BoltzTraP2, band interpolation and Boltzmann transport, 4 runs (10 atoms, 11 bands): from 8 s (44 irreducible k-points) to 10 s (497 irreducible k-points) on 4 vCPUs (AMD EPYC), summing to 37 s.", "Together these used 37 vCPU-minutes."]}}